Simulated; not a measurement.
{"formula": "La12MgNi6", "space_group": "Im-3", "property": "optical response and colour of a metal", "method": {"name": "r²SCAN", "program": "dft", "known_error": "In our tests on 21 metals, its reflectance near 633 nm missed the measured one by 4 percentage points in the median, but by 19 to 28 in copper, TiN and AuAl₂, and in an earlier test by 38 in VN."}, "notes": ["The spectrum is that of independent particles, without local fields or spin–orbit coupling. The free electrons' damping isn't calculated, but taken as 0.1 eV. The transitions between bands are smeared by 0.1 eV, and their lifetimes, which would smooth peaks and dips, are left out.", "A reflectance is a flat surface's at normal incidence, and the colour is that of its mirror reflection in daylight. They and ε are means over polarisations. The film is free-standing and has that mean ε, and the sunlight is AM1.5G. The sphere is far smaller than the wavelength, and a value for a range is a mean over photon energy.", "r²SCAN misplaces the f levels of La, so the transitions from or to them are unreliable.", "The lowest plasmon is taken as the first energy at which ε₁ rises through zero with an ε₂ under 2, or under 5 if that zero is sharp. The strongest peak of energy loss can lie far higher. Over 8 eV ε₁ often grazes zero, so the plasmon can be many eV wide, and another zero could have counted. Its energy hasn't been tested against measurement."], "values": {"unscreened_plasma_energy_of_free_electrons_eV": 2.23, "lowest_plasmon_eV": 10.59, "interband_onset_eV": null, "reflectance_percent": {"450 nm": 52, "550 nm": 59, "633 nm": 60, "650 nm": 61}, "permittivity_at_633_nm": {"ε1": -6.6, "ε2": 17}, "interband_ε2": {"0.5 eV": 91, "0.75 eV": 62, "1 eV": 49, "1.25 eV": 36, "1.5 eV": 27, "2 eV": 16, "3 eV": 12, "5 eV": 4.6}, "plasmonic_quality_−ε1/ε2_at_633_nm": 0.39, "colour_CIELAB": {"L*": 81, "a*": -1, "b*": 5, "C*": 5}, "sunlight_absorbed_by_an_opaque_piece_percent": 37, "daylight_through_a_10_nm_film_percent": 27, "absorption_of_a_small_sphere_in_water_um2_per_um3": {"400 to 700 nm": 19, "700 to 1350 nm": 4.5}, "mean_interband_ε2_from_800_to_2500_nm": 50}, "structure": {"cell": {"a": 10.255}, "sites": [["La", "24g", 0, 0.1839, 0.3131], ["Mg", "2a", 0, 0, 0], ["Ni", "12e", 0.1249, 0, 0.5]], "relaxed_in": "r²SCAN", "starting_structure": "a calculated one from the Alexandria database"}, "ground_state": {"method": "r²SCAN", "program": "dft", "energy_above_hull_meV_per_atom": 0, "magnetic_order": "none"}, "notes_on_the_results": {"notes": ["With the transitions between bands, the lowest plasmon lies at 10.59 eV, where the mean ε₁ rises through zero and ε₂, with the free electrons' part, is 0.68.", "The mean ε₂ of the transitions between bands is already over 1 at 0.3 eV, the lowest energy that is looked at, so no onset is given. A clear window, in which it stays under 1 just above the plasmon, is looked for only where the plasmon lies under 5 eV.", "The absorption of a small sphere of it in water has no strong, clear peak between 0.5 and 5 eV, but rises to 116 μm² per μm³ by 5 eV. The sphere's plasmon needs ε₁ near −3.5 and a small ε₂."]}, "run_times": {"this_property": ["r²SCAN single point with independent-particle optics (19 atoms, 5×5×5 k-mesh, 447 bands, k·p interpolation between the k-points): 6.1 min on 4 vCPUs (Intel Xeon)."]}}